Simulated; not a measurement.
{"title": "H₂(g) + CH₃* → H* + CH₄(g), at a surface Ga atom at the trench's edge on GaAs(001)-β2(2×4)", "sort": "exchange with a surface group", "process": "epitaxy on GaAs from the vapour, or its doping, pretreatment or contamination", "equation": "H₂(g) + CH₃* → H* + CH₄(g)", "surface": "GaAs(001)-β2(2×4): two As dimers on top and one in a trench. It is clean but for the reacting site. The site is a threefold atom at the trench's edge and the dimer atom that it bears (Ga and As), of which the first bears CH₃ and the second H. The step takes place at the first of those two atoms. In the equation, * marks a group on the surface.", "molecules": ["hydrogen"], "series": [{"series": "exchange with a surface group, as the reaction changes (crystal: GaAs; face: (001)-β2(2×4); cover of the other sites: none; other atom's group: H; at a surface Ga atom at the trench's edge)", "what_changes": "the reaction", "here": "H₂(g) + CH₃* → H* + CH₄(g)"}, {"series": "exchange with a surface group, as the crystal changes (reaction: H₂(g) + CH₃* → H* + CH₄(g); face: (001)-β2(2×4); cover of the other sites: none; site: a threefold atom at the trench's edge and the dimer atom that it bears; other atom's group: H)", "what_changes": "the crystal", "here": "GaAs, at a surface Ga atom at the trench's edge"}], "method": {"slab": "The slab has 7 atomic layers, and was built at the bulk's r²SCAN+rVV10 lattice constants. Its lowest two layers are held, as is the underside's ending of H on three dangling bonds in four. The top's reconstruction and cover were chosen, and weren't tested against others. For this record DFT relaxed all but the 56 held atoms of the slab's 129 (Ga₄₄As₅₆CH₂₈), in a periodic cell of 15.97 by 15.97 Å at 90° (2.55 nm²) that is 25 Å high.", "dft": "Plane-wave PAW DFT in our DFT code, with a cutoff of 510 eV (around which the plane waves fade out), the single k-point (0.25, 0.25), Gaussian smearing of 0.02 eV and a dipole correction. Each gas is one molecule in a box, at the same cutoff. Structures were converged on r²SCAN+rVV10's own forces, to 0.03 eV/Å unless a doubt says otherwise, by our optimiser, in which a learned potential only chooses the next point. Each energy is then a single point with a search for lower electronic states, magnetic ones included. The values in HSE06-D3(BJ), rev-vdW-DF2, RPBE and ωB97M-V are such single points on r²SCAN+rVV10's structures, and not those methods' own minima or saddles. RPBE has no dispersion term, so can put a state that dispersion binds, as it does a large adsorbed molecule, far too high.", "search": "Paths were searched with the potential PET-MAD (PET-MAD-S 1.6, learned from r²SCAN without spin), with D3(BJ) added. From 2 choices of reacting atoms it relaxed 112 poses with the bonds half made, tried to climb from 16 of them to saddles, and drove the bonds from 10 other starts, and found 15 paths, repeats included. A first search, which drew the gas to the group's own site, gave a higher path. This one drew it to the bare atoms beside that site. 2 of the lowest paths were then tried in DFT. The record gives one that runs downhill from the gas if there is one, and otherwise the lowest, preferring those without side reactions. Each saddle has a negative curvature in DFT, and was followed down on both sides. A lower path, or another reaction altogether, may exist. Any barrier between the gas and the path's start wasn't searched for in DFT.", "zero_point_terms": "They are harmonic, from the vibrations of 14 atoms at and around the reacting bonds, with all the others held. Each is for r²SCAN+rVV10's own states, and needn't suit a method whose value is between others.", "warnings": "The optimiser's points go through the program's interface for dynamics, which can warn of a trajectory's energy whenever the search jumps to an unrelated structure. A real change of electronic state at a given structure shows against its single point, and is then listed as a doubt."}, "known_errors": ["This sort of step hasn't been checked against measurements. Where 17 of our saddles' energies from the gas were set against experiments, mostly for small molecules on silicon and metals, r²SCAN+rVV10 was off by 0.38 eV on average (70% of their mean size), and too low in 16. On the same structures the error was 0.30 eV (55%) in rev-vdW-DF2, 0.28 eV (51%) in RPBE.", "In 94 random steps of this kind, a second search with two to four times the tries found a path more than 0.1 eV lower, or one with no barrier, in 6, where barriers averaged 1.0 eV. Six slower ones hadn't ended, and neither search can find a mechanism that wasn't among its routes.", "On our structures, mostly of non-metals, VASP's single points repeated 133 of r²SCAN+rVV10's barriers to 0.008 eV on average (1% of their mean size), and 159 reaction energies to 0.012 eV (1%). A finer k-mesh moved such values by under 0.01 eV on average (under 1%), and by 0.17 eV at most.", "Energies are electronic ones, extrapolated to no smearing, with no zero-point, thermal or entropy terms and no spin–orbit coupling. They hold for this slab and coverage, and the slab's size wasn't varied for this case."], "reacting_bonds": {"site_and_mechanism": "the molecule's H atom bonds to the surface group's C atom, and the rest of the molecule stays on the surface", "bonds_to_form": ["H131–C126"], "bonds_to_break": ["H130–H131", "Ga14–C126"], "pairs_that_the_search_drew_together": ["H130–Ga17"]}, "outcome": "One saddle was found on the path.", "values": [{"quantity": "barrier", "definition": "The energy of the saddle less that of the path's start.", "eV": {"r²SCAN+rVV10": 1.44, "HSE06-D3(BJ)": 1.5, "rev-vdW-DF2": 1.46, "RPBE": 1.6, "ωB97M-V": 1.75}, "agreement": "The slab's 4 methods with dispersion span 0.31 eV, or 22% of r²SCAN+rVV10's value.", "zero_point_term_to_add_eV": {"r²SCAN+rVV10": 0.0}}, {"quantity": "saddle's energy from the gas", "definition": "The energy of the saddle less that of the reactants apart. It's negative where the saddle lies below the gas's level.", "eV": {"r²SCAN+rVV10": 1.35, "HSE06-D3(BJ)": 1.37, "rev-vdW-DF2": 1.4, "RPBE": 1.67, "ωB97M-V": 1.62}, "agreement": "The slab's 4 methods with dispersion agree on the sign, and span 0.27 eV, or 20% of r²SCAN+rVV10's value. RPBE, without dispersion, has the same sign as r²SCAN+rVV10.", "zero_point_term_to_add_eV": {"r²SCAN+rVV10": 0.06}}, {"quantity": "reverse barrier", "definition": "The energy of the saddle less that of the path's end.", "eV": {"r²SCAN+rVV10": 1.38, "HSE06-D3(BJ)": 1.43, "rev-vdW-DF2": 1.38, "RPBE": 1.53, "ωB97M-V": 1.67}, "agreement": "The slab's 4 methods with dispersion span 0.29 eV, or 21% of r²SCAN+rVV10's value.", "zero_point_term_to_add_eV": {"r²SCAN+rVV10": -0.11}}, {"quantity": "largest rise", "definition": "Each method's own largest rise from one state to a later one, between the reactants and the products, among the states that it calculated. In r²SCAN+rVV10 it's from the path's start to the saddle.", "eV": {"r²SCAN+rVV10": 1.44, "HSE06-D3(BJ)": 1.5, "rev-vdW-DF2": 1.46, "RPBE": 1.67, "ωB97M-V": 1.75}, "agreement": "The slab's 4 methods with dispersion span 0.31 eV, or 22% of r²SCAN+rVV10's value.", "zero_point_term_to_add_eV": {"r²SCAN+rVV10": 0.0}}, {"quantity": "adsorption energy", "definition": "The energy of the path's start less that of the reactants apart. It's negative where the gas binds, before it reacts. Only places near the reacting sites were searched.", "eV": {"r²SCAN+rVV10": -0.09, "HSE06-D3(BJ)": -0.12, "rev-vdW-DF2": -0.06, "RPBE": 0.07, "ωB97M-V": -0.13}, "agreement": "The slab's 4 methods with dispersion agree on the sign, and span 0.07 eV. RPBE, without dispersion, has the opposite sign to r²SCAN+rVV10.", "zero_point_term_to_add_eV": {"r²SCAN+rVV10": 0.06}}, {"quantity": "reaction energy", "definition": "The energy of the products apart less that of the reactants apart. It's negative where the step releases energy. The surface after was relaxed from this path's end, and may not be in its lowest form.", "eV": {"r²SCAN+rVV10": 0.21, "HSE06-D3(BJ)": 0.23, "rev-vdW-DF2": 0.2, "RPBE": 0.02, "ωB97M-V": 0.23}, "agreement": "The slab's 4 methods with dispersion agree on the sign, and span 0.03 eV, or 14% of r²SCAN+rVV10's value.", "zero_point_term_to_add_eV": {"r²SCAN+rVV10": 0.15}}, {"quantity": "reaction energy to the lowest product found", "definition": "The same equation's energy, to the lowest product of a separate search over sites and conformers, which a learned potential proposed and DFT relaxed. The only path that was found to it lay higher. This case's series take this value. Its route or site, before it relaxed: the product of the first search's path. In it Ga14 is bonded to H130, As31, As4 and As27; H130 is bonded to Ga14.", "eV": {"r²SCAN+rVV10": -0.27, "HSE06-D3(BJ)": -0.27, "rev-vdW-DF2": -0.24, "RPBE": -0.44, "ωB97M-V": -0.28}, "agreement": "The slab's 4 methods with dispersion agree on the sign, and span 0.04 eV, or 15% of r²SCAN+rVV10's value. RPBE, without dispersion, has the same sign as r²SCAN+rVV10."}, {"quantity": "reaction energy before anything leaves", "definition": "The energy of the path's end less that of the reactants apart.", "eV": {"r²SCAN+rVV10": -0.03, "HSE06-D3(BJ)": -0.05, "rev-vdW-DF2": 0.02, "RPBE": 0.14, "ωB97M-V": -0.05}, "agreement": "The slab's 4 methods with dispersion lie on both sides of zero, and span 0.07 eV.", "zero_point_term_to_add_eV": {"r²SCAN+rVV10": 0.17}}, {"quantity": "desorption energy of what leaves", "definition": "The energy of the products apart less that of the path's end. It includes the surface's relaxation afterwards, and no barrier to it was searched for.", "eV": {"r²SCAN+rVV10": 0.23, "HSE06-D3(BJ)": 0.28, "rev-vdW-DF2": 0.18, "RPBE": -0.12, "ωB97M-V": 0.28}, "agreement": "The slab's 4 methods with dispersion agree on the sign, and span 0.10 eV, or 43% of r²SCAN+rVV10's value. RPBE, without dispersion, has the opposite sign to r²SCAN+rVV10.", "zero_point_term_to_add_eV": {"r²SCAN+rVV10": -0.02}}], "rate_constants": {"about": "log₁₀ of rates in s⁻¹ over one saddle at one site, by harmonic transition-state theory. Each takes its method's energies, and r²SCAN+rVV10's quantum vibrations of the atoms that the zero-point terms cover, with those under 50 cm⁻¹ raised to that. The spread is that of the methods with dispersion. It isn't the whole error, since tunnelling, other paths, anharmonic motion and the other atoms' entropy are left out. None is given where a barrier is too low for the theory, or from a molecule that the method binds by under 3kT. They haven't been checked against measurements, and aren't rates of growth or etching.", "tables": [{"of": "From the gas over the saddle. It's for a free site and an ideal gas at 1 Torr, and holds while adsorbed molecules mostly desorb again. None is given where they would mostly fill the site.", "rates": [{"celsius": 400, "log10_per_second": {"r²SCAN+rVV10": -7.0, "HSE06-D3(BJ)": -7.1, "rev-vdW-DF2": -7.3, "RPBE": -9.3, "ωB97M-V": -9.0}, "spread_in_decades": 2.0}, {"celsius": 550, "log10_per_second": {"r²SCAN+rVV10": -5.1, "HSE06-D3(BJ)": -5.3, "rev-vdW-DF2": -5.4, "RPBE": -7.1, "ωB97M-V": -6.8}, "spread_in_decades": 1.7}, {"celsius": 700, "log10_per_second": {"r²SCAN+rVV10": -3.8, "HSE06-D3(BJ)": -4.0, "rev-vdW-DF2": -4.1, "RPBE": -5.5, "ωB97M-V": -5.2}, "spread_in_decades": 1.4}]}, {"of": "Backwards from the path's end over the saddle. The molecule can desorb instead, so this doesn't rank gases by how readily they react.", "rates": [{"celsius": 400, "log10_per_second": {"r²SCAN+rVV10": 0.8, "HSE06-D3(BJ)": 0.5, "rev-vdW-DF2": null, "RPBE": null, "ωB97M-V": -1.3}}, {"celsius": 550, "log10_per_second": {"r²SCAN+rVV10": null, "HSE06-D3(BJ)": 2.2, "rev-vdW-DF2": null, "RPBE": null, "ωB97M-V": 0.7}}, {"celsius": 700, "log10_per_second": {"r²SCAN+rVV10": null, "HSE06-D3(BJ)": 3.5, "rev-vdW-DF2": null, "RPBE": null, "ωB97M-V": 2.2}}]}]}, "states": {"about": "All of these are r²SCAN+rVV10's, unless a key names another method. An atom's number is its place in the cell, and a bonded neighbour is any atom within about 1.3 times the sum of the covalent radii, which at a saddle can be a mere contact. Energies count from the surface before the step, with any arriving gas far away. An imaginary wavenumber is from DFT's curvature along a direction that the optimiser's model gave, so its size is a lower limit. Stiff vibrations are the harmonic ones above 1300 cm⁻¹, of the atoms around the reacting bonds alone. Bader's charges are left out where their basins were doubtful, and on a slab with covalent bonds between like atoms, where their signs can mislead. Löwdin's are on another scale, and are too positive by the electrons that their orbitals miss, as their mean shows. A slab's gap and edges are those of the whole thin slab at its k-points, surface states and underside included, so they aren't the material's own. Those points omit Γ, so they can overstate even the slab's gap, and serve only to compare states. Where a molecule has no bound empty level, its LUMO is a state of its box. The dipole is the whole cell's, and is positive where its positive end is on top.", "in_order": [{"state": "the surface before the step", "is": "a minimum", "lengths_Å": {"Ga14–C126": 1.96}, "stiff_vibrations_per_cm": [1439, 1442, 2187, 3030, 3112, 3121], "bonded_neighbours_Å": {"Ga14": "C126 1.96, As31 2.46, As27 2.51, As4 2.51", "Ga17": "As6 2.40, As31 2.40, As35 2.44", "C126": "H129 1.09, H128 1.09, H127 1.09, Ga14 1.96"}, "loewdin_charges_e": {"Ga14": 0.32, "Ga17": 0.23, "C126": -0.73, "mean of all atoms": 0.03}, "gap_eV": {"r²SCAN+rVV10": 1.56, "HSE06-D3(BJ)": 2.0}, "band_edges_from_the_vacuum_eV": {"r²SCAN+rVV10": {"highest_filled": -5.18, "lowest_empty": -3.62}, "HSE06-D3(BJ)": {"highest_filled": -5.4, "lowest_empty": -3.4}}, "dipole_e_Å": -0.6}, {"state": "the arriving gas", "is": "a molecule of H₂", "lengths_Å": {"H130–H131": 0.74}, "stiff_vibrations_per_cm": [4431], "bonded_neighbours_Å": {"H130": "H131 0.74", "H131": "H130 0.74"}, "loewdin_charges_e": {"H130": 0.04, "H131": 0.04, "mean of all atoms": 0.04}, "homo_lumo_gap_eV": {"r²SCAN+rVV10": 10.91, "HSE06-D3(BJ)": 11.48}}, {"state": "the path's start", "is": "a minimum", "energy_eV": -0.09, "lengths_Å": {"H131–C126": 3.72, "H130–H131": 0.75, "Ga14–C126": 1.96, "H130–Ga17": 2.76}, "stiff_vibrations_per_cm": [1439, 1442, 2187, 3027, 3112, 3124, 4312], "bonded_neighbours_Å": {"Ga14": "C126 1.96, As31 2.46, As27 2.51, As4 2.51", "Ga17": "As31 2.40, As6 2.40, As35 2.44", "C126": "H128 1.09, H129 1.09, H127 1.09, Ga14 1.96", "H130": "H131 0.75", "H131": "H130 0.75"}, "loewdin_charges_e": {"Ga14": 0.32, "Ga17": 0.23, "C126": -0.73, "H130": 0.04, "H131": 0.05, "mean of all atoms": 0.03}, "gap_eV": {"r²SCAN+rVV10": 1.6, "HSE06-D3(BJ)": 2.04}, "dipole_e_Å": -0.58}, {"state": "the saddle", "is": "a saddle", "energy_eV": 1.35, "lengths_Å": {"H131–C126": 1.43, "H130–H131": 1.02, "Ga14–C126": 2.18, "H130–Ga17": 1.76}, "angles_deg": {"H130–H131–C126": 161, "Ga14–C126–H131": 75}, "imaginary_wavenumber_per_cm": 1210, "stiff_vibrations_per_cm": [1371, 1451, 1471, 1483, 2187, 2922, 3039, 3126], "bonded_neighbours_Å": {"Ga14": "C126 2.18, As31 2.40, As4 2.47, As27 2.51", "Ga17": "H130 1.76, As31 2.41, As6 2.44, As35 2.51", "C126": "H128 1.09, H127 1.09, H129 1.11, Ga14 2.18", "H130": "Ga17 1.76", "H131": "none"}, "loewdin_charges_e": {"Ga14": 0.28, "Ga17": 0.16, "C126": -0.72, "H130": -0.09, "H131": 0.22, "mean of all atoms": 0.03}, "gap_eV": {"r²SCAN+rVV10": 1.59, "HSE06-D3(BJ)": 2.04}, "dipole_e_Å": -0.52}, {"state": "the path's end", "is": "a minimum", "energy_eV": -0.03, "lengths_Å": {"H131–C126": 1.09, "H130–H131": 2.64, "Ga14–C126": 3.09, "H130–Ga17": 1.56}, "bonded_neighbours_Å": {"Ga14": "As31 2.38, As27 2.42, As4 2.45", "Ga17": "H130 1.56, As31 2.48, As6 2.48, As35 2.52", "C126": "H128 1.09, H127 1.09, H131 1.09, H129 1.09", "H130": "Ga17 1.56", "H131": "C126 1.09"}, "loewdin_charges_e": {"Ga14": 0.26, "Ga17": 0.1, "C126": -0.62, "H130": -0.09, "H131": 0.19, "mean of all atoms": 0.03}, "gap_eV": {"r²SCAN+rVV10": 1.49, "HSE06-D3(BJ)": 1.94}, "dipole_e_Å": -0.61}, {"state": "the surface after the step", "is": "a minimum", "lengths_Å": {"H130–Ga17": 1.56}, "stiff_vibrations_per_cm": [1920, 2199], "bonded_neighbours_Å": {"Ga14": "As31 2.37, As27 2.42, As4 2.45", "Ga17": "H130 1.56, As6 2.48, As31 2.48, As35 2.52", "H130": "Ga17 1.56"}, "loewdin_charges_e": {"Ga14": 0.26, "Ga17": 0.11, "H130": -0.08, "mean of all atoms": 0.03}, "gap_eV": {"r²SCAN+rVV10": 1.37, "HSE06-D3(BJ)": 1.82}, "band_edges_from_the_vacuum_eV": {"r²SCAN+rVV10": {"highest_filled": -5.23, "lowest_empty": -3.86}, "HSE06-D3(BJ)": {"highest_filled": -5.44, "lowest_empty": -3.62}}, "dipole_e_Å": -0.68}, {"state": "the leaving gas", "is": "a molecule of CH₄", "lengths_Å": {"H131–C126": 1.09}, "bonded_neighbours_Å": {"C126": "H131 1.09, H129 1.09, H127 1.09, H128 1.09", "H131": "C126 1.09"}, "loewdin_charges_e": {"C126": -0.65, "H131": 0.21, "mean of all atoms": 0.04}, "homo_lumo_gap_eV": {"r²SCAN+rVV10": 9.73, "HSE06-D3(BJ)": 10.18}}]}, "structures": {"about": "Positions in Å of the reacting groups and the atoms that hold them, with the vacuum along +z. The slab is periodic in its plane, so two bonded atoms may be printed a cell apart. The minima and saddles are r²SCAN+rVV10's.", "the path's start": "As4 8.05 6.83 15.20; As6 8.03 9.29 15.59; Ga14 10.20 6.12 14.11; Ga17 9.52 9.84 13.79; As27 10.07 4.00 12.78; As31 10.14 7.94 12.45; As35 10.09 11.98 12.76; C126 11.76 6.10 15.30; H127 12.66 5.94 14.71; H128 11.85 7.05 15.83; H129 11.67 5.29 16.03; H130 11.57 9.83 15.64; H131 12.09 9.80 15.10", "the saddle": "As4 8.00 6.86 15.20; As6 7.99 9.31 15.59; Ga14 10.03 6.27 13.92; Ga17 9.79 9.72 13.98; As27 10.12 4.02 12.81; As31 10.05 8.02 12.28; As35 10.13 11.92 12.83; C126 11.70 6.66 15.27; H127 12.70 6.99 14.96; H128 11.54 6.82 16.34; H129 11.75 5.56 15.16; H130 11.11 8.97 14.87; H131 11.21 7.95 14.92", "the path's end": "As4 7.98 6.87 15.23; As6 8.03 9.30 15.61; Ga14 9.73 6.12 13.69; Ga17 9.99 9.84 14.19; As27 10.11 3.92 12.74; As31 10.14 8.10 12.44; As35 10.06 11.93 12.79; C126 12.15 6.32 15.60; H127 13.22 6.49 15.61; H128 11.77 6.14 16.60; H129 11.96 5.44 14.98; H130 11.33 9.82 14.99; H131 11.68 7.21 15.18"}, "run_times": ["relaxations with the learned potential PET-MAD and D3(BJ) (129 atoms): 34 s on 8 vCPUs (Intel Xeon).", "search for the step's paths with the learned potential PET-MAD and D3(BJ), 2 runs (131 atoms): 1,744 to 1,895 s each on 16 vCPUs (AMD EPYC, Intel Xeon).", "r²SCAN+rVV10 relaxation in our DFT code, with the learned potential PET-MAD choosing the steps, 10 runs (126 to 131 atoms): 140 to 508 s each on 16 vCPUs (AMD EPYC, Intel Xeon).", "r²SCAN+rVV10 single point in our DFT code, with a search for lower electronic states, 16 runs (126 to 131 atoms): 187 to 785 s each on 16 vCPUs (AMD EPYC, Intel Xeon, Intel Xeon 6975P-C).", "r²SCAN+rVV10 relaxation of a molecule in our DFT code, with the learned potential PET-MAD choosing the steps, 3 runs (2 to 5 atoms): 15 to 47 s each on 8 vCPUs (AMD EPYC).", "r²SCAN+rVV10 single point of a molecule in our DFT code, with a search for lower electronic states, 3 runs (2 to 5 atoms): 13 to 53 s each on 8 vCPUs (AMD EPYC).", "r²SCAN+rVV10 search for saddles and their ends in our DFT code, with the learned potential PET-MAD choosing the steps, 2 runs (131 atoms): 1,319 to 3,493 s each on 16 vCPUs (AMD EPYC, Intel Xeon).", "rev-vdW-DF2 single point of a molecule in our DFT code, with a search for lower electronic states, 3 runs (2 to 5 atoms): 9 to 47 s each on 8 vCPUs (AMD EPYC, Intel Xeon).", "RPBE single point of a molecule in our DFT code, with a search for lower electronic states, 3 runs (2 to 5 atoms): 6 to 9 s each on 8 vCPUs (AMD EPYC, Intel Xeon).", "HSE06-D3(BJ) single point of a molecule in our DFT code, with a search for lower electronic states, 3 runs (2 to 5 atoms): 9 to 44 s each on 8 vCPUs (AMD EPYC, Intel Xeon).", "ωB97M-V single point of a molecule in our DFT code, with a search for lower electronic states, 3 runs (2 to 5 atoms): 22 to 100 s each on 8 vCPUs (AMD EPYC, Intel Xeon).", "rev-vdW-DF2 single point in our DFT code, with a search for lower electronic states, 2 runs (126 to 129 atoms): 307 to 325 s each on 16 vCPUs (Intel Xeon).", "RPBE single point in our DFT code, with a search for lower electronic states, 2 runs (126 to 129 atoms): 137 to 266 s each on 16 vCPUs (AMD EPYC, Intel Xeon).", "a run of our DFT code that needed more memory, 5 runs (126 to 129 atoms): 426 to 4,036 s each on 16 vCPUs (AMD EPYC, Intel Xeon).", "HSE06-D3(BJ) single point in our DFT code, with a search for lower electronic states (129 atoms): 710 s on 32 vCPUs (AMD EPYC).", "ωB97M-V single point in our DFT code, with a search for lower electronic states (129 atoms): 3,825 s on 32 vCPUs (AMD EPYC).", "rev-vdW-DF2 single points on 4 structures in our DFT code, with a search for lower electronic states, 2 runs (131 atoms): 925 to 997 s each on 16 vCPUs (AMD EPYC).", "RPBE single points on 4 structures in our DFT code, with a search for lower electronic states, 2 runs (131 atoms): 504 to 850 s each on 16 vCPUs (AMD EPYC, Intel Xeon).", "HSE06-D3(BJ) single points on 4 structures in our DFT code, with a search for lower electronic states (131 atoms): 6,945 s on 32 vCPUs (AMD EPYC 9755).", "ωB97M-V single points on 4 structures in our DFT code, with a search for lower electronic states (131 atoms): 22,865 s on 32 vCPUs (AMD EPYC 9755).", "r²SCAN+rVV10 force constants by finite differences in our DFT code, 10 runs (126 to 131 atoms): 1,257 to 5,297 s each on 16 vCPUs (AMD EPYC, AMD EPYC 9755, Intel Xeon).", "r²SCAN+rVV10 force constants by finite differences in our DFT code, 3 runs (2 to 5 atoms): 22 to 163 s each on 8 vCPUs (AMD EPYC, Intel Xeon).", "HSE06-D3(BJ) single points on 4 structures in our DFT code, with a search for lower electronic states (131 atoms): 144 s on one H100.", "ωB97M-V single points on 4 structures in our DFT code, with a search for lower electronic states (131 atoms): 445 s on one H100.", "search for the lowest product with the learned potential PET-MAD and D3(BJ) (131 atoms): 296 s on 16 vCPUs (AMD EPYC).", "HSE06-D3(BJ) single point in our DFT code, with a search for lower electronic states (126 atoms): 39 s on one H100.", "ωB97M-V single point in our DFT code, with a search for lower electronic states (126 atoms): 105 s on one H100."]}